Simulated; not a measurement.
{"formula": "Zn7(SO4)2(OH)10", "space_group": "P-1", "property": "effective masses", "method": {"name": "r²SCAN without spin–orbit coupling or phonons, as the bare bands' conductivity masses, averaged over each edge's carriers at 300 K", "program": "The DFT code and BoltzTraP2 26.3.1", "known_error": "We have no test on bands as narrow as its holes', whose masses depend strongly on the functional, and whose real carriers often hop as small polarons, while in our tests the electrons' masses of 12 semiconductors were 8% off HSE06's."}, "notes": ["A carrier's mass is the harmonic mean over directions.", "The distance to the next band is the least at one k-point, among the states within 0.1 eV of the edge.", "Values are capped at 50 mₑ. A heavier mass is only rough, and the interpolation's noise can make it far too light.", "Coordinates of k are in the reciprocal axes of the conventional cell.", "The remaining notes are on the crystal's structure and ground state.", "The gap in r²SCAN is typically 20 to 30% too narrow, by our tests."], "values": {"electron_mass_mₑ": 0.45, "electron_masses_by_direction_mₑ": {"at 15° from a": 0.42, "at 14° from [01−1]": 0.44, "at 17° from [1−1−1]": 0.49}, "electron_density_of_states_mass_mₑ": 0.44, "effective_density_of_conduction_states_at_300_K_per_cm3": 7.3e+18, "conduction_bottom_at": "Γ", "distance_to_the_next_conduction_band_eV": 2.39, "hole_mass_mₑ": 3.2, "hole_masses_by_direction_mₑ": {"along [01−1]": 1.1, "along a": 33, "at 9° from [011]": "over 50"}, "hole_density_of_states_mass_mₑ": 8.8, "effective_density_of_valence_states_at_300_K_per_cm3": 6.6e+20, "valence_top_at": "zone-boundary point k = (0.5, 0.5, 0.5)", "distance_to_the_next_valence_band_eV": 0.19}, "structure": {"cell": {"a": 5.452, "b": 8.013, "c": 8.941, "alpha": 67.11, "beta": 85.32, "gamma": 84.61}, "sites": [["Zn", "1a", 0, 0, 0], ["Zn", "2i", -0.0009, 0.6584, 0.332], ["Zn", "2i", 0.4605, 0.6512, 0.6066], ["Zn", "2i", 0.4963, 0.8127, 0.1883], ["H", "2i", 0.1089, 0.3222, 0.4009], ["H", "2i", 0.2297, -0.0064, 0.7445], ["H", "2i", 0.2248, 0.6607, 0.0631], ["H", "2i", 0.2163, 0.8929, 0.4005], ["H", "2i", 0.253, 0.4458, 0.8498], ["S", "2i", 0.2848, 0.221, 0.1766], ["O", "2i", 0.0879, 0.1553, 0.3037], ["O", "2i", 0.1855, 0.402, 0.4401], ["O", "2i", 0.196, 0.0893, 0.7857], ["O", "2i", 0.1988, 0.7513, 0.1107], ["O", "2i", 0.2326, 0.4073, 0.0639], ["O", "2i", 0.2898, 0.7751, 0.4065], ["O", "2i", 0.2966, 0.435, 0.7453], ["O", "2i", 0.3189, 0.0979, 0.0827], ["O", "2i", 0.4767, 0.7961, 0.7435]], "relaxed_in": "r²SCAN", "starting_structure": "a calculated one from the Materials Project"}, "ground_state": {"method": "r²SCAN", "program": "dft", "energy_above_hull_meV_per_atom": 0, "magnetic_order": "none"}, "notes_on_the_results": {"notes": ["Holes, whose edge lies at the zone-boundary point k = (0.5, 0.5, 0.5): 1.11 mₑ along [01−1], 33.3 along a and 510 at 9° from [011], with a harmonic mean of 3.21. Their density-of-states mass, with all bands and valleys, is 8.81 mₑ. At the edge's own wavevector, the next band lies 0.34 eV lower. Among the states within 0.1 eV of the edge, that vertical distance falls to about 0.19 eV."]}, "run_times": {"this_property": ["r²SCAN single point with band energies, 5 runs (37 atoms, 36 k-points): from 16 s (bands at 82 k-points) to 54 s (bands at 320 k-points) on 16 vCPUs (AMD EPYC), summing to 2.9 min.", "BoltzTraP2, band interpolation and Boltzmann transport (37 atoms, 4 bands, 610 irreducible k-points): 6 s on 4 vCPUs (Intel Xeon).", "Together these used 47 vCPU-minutes."]}}